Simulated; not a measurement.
{"fragment": "BH2", "formula": "BH2", "covered_by": "acac*, 4 in the cell, or 2.5 a nm²", "abbreviations": {"acac": "acetylacetonate, C5H7O2"}, "face": "Ru(0001)", "about": "Part of a network of reactions for the thermal atomic layer deposition of Ru on itself. The slab was cut from the crystal at rev-vdW-DF2's lattice (a = 2.711, c = 4.276 Å), and is 6.4 Å thick, with its lowest 50% of atoms held. In rev-vdW-DF2's tests of this slab with Cl, CO and an adatom, a finer k-mesh than the energies' moved an energy of adsorption by up to 0.01 eV (0.5%), a wider cell (where the site was the same) by 0.01 eV (0.6%), and more held layers by 0.07 eV (3.3%), where the percentages are of those energies' mean size.", "method": "Plane-wave PAW DFT in our DFT code. rev-vdW-DF2 made the structures and vibrations, from starts that learned potentials proposed, and r²SCAN+rVV10, optB88-vdW and RPBE are single points on those structures. optB88-vdW is close kin to rev-vdW-DF2, so their agreement shows little. RPBE has no dispersion, so it binds large fragments too weakly, to the slab and to each other. A star marks what is adsorbed. Energies are electronic, with no zero-point energy unless they say so. PET-MAD ran with D3 dispersion. The slab is Ru100, with its lowest 50 atoms held, in a cell of 1.59 nm² by 25 Å, with a dipole correction. Its k-mesh is 2×2 shifted for structures and 3×3 shifted for energies, which are extrapolated from a Gaussian smearing of 0.2 eV. Each energy had a search for lower electronic states. rev-vdW-DF2's also tested for a magnet, and the other methods have spin only where it found one. In a bond or a structure the slab's atoms are marked (s) and the layer's (l), and z is from the slab's highest atom under the layer alone. Atoms count as bonded within 1.22 times the sum of their covalent radii plus 0.1 Å, and hollows of different stacking aren't told apart. Wavenumbers are with the slab held still, so by the reduced mass the stretch of a bond to one of its atoms is too low, by up to about half where that atom is much the lighter. The layer is held still too, so the stretch of a heavy atom's bond to one of its light atoms can be several times too low. The layer's copies are spectators, and whatever the equation names is added to them. Every structure has that same count, which stay whole on the slab but are arranged anew, and its energy is taken against the layer alone, as its own search arranged it, which needn't be the lowest way. What is added can squeeze the spectators into the rest of a small cell, which can cost more than on a wide face at this coverage. Only a metal atom that is added, bare or in a complex, may bond to spectators, and not if one of its ligands is their like. Any other bond to one counts as another species, and so as another step. Whether such a layer would form, or last at a process's temperature, isn't tested here.", "the_layer_alone_in_rev-vdW-DF2": {"copies_by_their_bonds": {"C to 1 Ru (×2); O to 1 Ru (×2)": 2, "C to 1 Ru (×3); O to 1 Ru; O to 2 Ru": 1, "C to 1 Ru; H to 1 Ru (×2); O to 1 Ru (×2)": 1}}, "known_errors": ["Against 9 binding energies of H, O and small molecules on Ru, Rh and Ir, derived from measurements, the mean absolute error was 0.33 eV (29% of the mean size) in rev-vdW-DF2, 0.49 (43%) in r²SCAN+rVV10, 0.33 (29%) in optB88-vdW and 0.29 (25%) in RPBE. In rev-vdW-DF2, all of them were too strong. RPBE's error is mostly that of NH₃ and two alkanes, which it binds too weakly or not at all. In rev-vdW-DF2, 7 differences between them of over 0.2 eV (0.61 on average) were 25% off, and 100% had the right sign. So rev-vdW-DF2 missed our pass mark (0.2 eV and 25%, with differences under 50% off and 85% right in sign). Trends between faces are barely tested. No measured case had a halogen, a precursor or a large ligand, or was on Mo or a compound.", "That check is of clean faces. Among spectators only two values were checked, water's binding among O on Ru and CO's barrier to burning among O on Rh (with 0.44 of a layer, against the measured 0.5), and the mean absolute error was 0.18 eV (20% of the mean size) in rev-vdW-DF2, 0.33 (37%) in r²SCAN+rVV10, 0.18 (21%) in optB88-vdW and 0.27 (30%) in RPBE. These are too few for a pass.", "A lower arrangement may exist. A fragment that is no step's reactant has seldom had such a start.", "Of 161 random states and tops on covered faces, a search twice as long from another seed found one lower by over 0.1 eV for 29 (18%), by 1.12 eV at most, and only a higher one for 25. It found one for 1 of the 2 that had none.", "In 14 random cases with no spin in the narrower cells, VASP's r²SCAN+rVV10 gave the saddles' heights over their two ends within 0.008 eV of this program's on average (1.0% of their mean size), and 0.04 eV at worst."], "search": "The learned potential PET-MAD relaxed 73 starts, and then 32 changes to the lowest. Some were set aside, as a spectator broke up (12 starts); it bonded to a spectator (12 starts). Another learned potential relaxed the lowest again. DFT relaxed 4 of the proposed structures.", "reaction": "BH3(g) → BH2* + 0.5 H2(g)", "its_energy_eV": {"covered": {"rev-vdW-DF2": -1.96, "r²SCAN+rVV10": -2.06, "optB88-vdW": -1.85, "RPBE": -1.52, "range": "0.54 eV, 29% of their mean size (0.21 eV without RPBE)", "signs": "agree"}, "clean": {"rev-vdW-DF2": -2.3, "r²SCAN+rVV10": -2.56, "optB88-vdW": -2.09, "RPBE": -1.78}}, "rise_from_the_clean_face_eV": {"rev-vdW-DF2": 0.35, "r²SCAN+rVV10": 0.49, "optB88-vdW": 0.24, "RPBE": 0.25, "range": "0.25 eV, 75% of their mean size (0.25 eV without RPBE)", "signs": "agree"}, "in_rev-vdW-DF2": {"bonded": "B to 3 Ru; H to 1 Ru", "bonded_on_the_clean_face": "B to 3 Ru; H to 1 Ru (×2)", "bonds_to_the_slab_Å": {"B1–Ru(s)": [2.12, 2.13, 2.21], "H2–Ru(s)": [1.71]}, "own_bonds_Å": {"B1–H2": 1.39, "B1–H3": 1.21}, "bader_charge_e": -0.17, "bader_charges_e": {"B1": 0.72, "H2": -0.31, "H3": -0.57}, "work_function_eV": {"the_layer_alone": 3.63, "with_it": 3.66}, "wavenumbers_cm-1": "313 360 493 511 630 795 1267 1760 2487", "to_the_nearest_spectators_Å": ["H3–H(l) 2.07", "H2–O(l) 2.57", "B1–C(l) 2.76"], "structure_Å": "B1 0.00 0.00 1.38; H2 0.24 1.36 1.55; H3 -0.22 -0.24 2.54; Ru(s) -1.21 -0.94 -0.11; Ru(s) 1.55 -0.95 0.13; Ru(s) 0.19 1.45 -0.15; H(l) -2.25 -0.34 2.94; O(l) -1.00 3.57 2.02; C(l) 2.56 -0.73 2.12"}, "notes": ["Some of the clean face's values are from a cell of another width."], "run_times": ["a search for a fragment's layers with the learned potential PET-MAD (226 atoms): 8,138 s on 16 vCPUs (AMD EPYC).", "anneals by molecular dynamics, and relaxations with a learned potential, and not DFT (156 atoms): 108 s on one shared H100.", "relaxations with a learned potential, and not DFT, 2 runs (156 to 159 atoms): 3 to 4 s each on one shared H100.", "rev-vdW-DF2 relaxation of a slab in our DFT code, 8 runs (156 to 159 atoms): 301 to 2,118 s each on 16 vCPUs (AMD EPYC, Intel Xeon).", "a run of our DFT code that needed more memory (156 atoms): 382 s on 16 vCPUs (AMD EPYC).", "rev-vdW-DF2 single point on a slab in our DFT code, with a search for lower electronic states (156 atoms): 546 s on 32 vCPUs (AMD EPYC).", "a search for a fragment's poses with the learned potential PET-MAD (103 atoms): 123 s on 16 vCPUs (AMD EPYC).", "a search for a fragment's poses among spectators with the learned potential PET-MAD (159 atoms): 977 s on 16 vCPUs (Intel Xeon).", "rev-vdW-DF2 single point on a slab in our DFT code, with a search for lower electronic states, 3 runs (156 to 159 atoms): 96 to 1,132 s each on 16 vCPUs (AMD EPYC).", "r²SCAN+rVV10 single point on a slab in our DFT code, with a search for lower electronic states, 2 runs (156 to 159 atoms): 575 to 935 s each on 16 vCPUs (AMD EPYC, Intel Xeon).", "optB88-vdW single point on a slab in our DFT code, with a search for lower electronic states, 2 runs (156 to 159 atoms): 174 to 210 s each on 16 vCPUs (AMD EPYC, Intel Xeon).", "RPBE single point on a slab in our DFT code, with a search for lower electronic states, 2 runs (156 to 159 atoms): 126 to 143 s each on 16 vCPUs (AMD EPYC).", "rev-vdW-DF2 force constants of an adsorbate by finite differences in our DFT code (159 atoms): 918 s on 16 vCPUs (Intel Xeon)."]}